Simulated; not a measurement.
{"formula": "Ni8AlB2", "space_group": "C2/m", "property": "electric field gradients and quadrupole couplings", "method": {"name": "r²SCAN", "program": "our DFT code", "known_error": "In our tests on 74 crystals, 83 quadrupole couplings of various elements lay typically 10% from the measured ones, and within 25% four times in five, though small ones can be far off."}, "notes": ["The gradients are for atoms at rest. Vzz is the tensor's principal value of largest size. A coupling is the size of eQVzz/h, for the isotope's tabulated quadrupole moment Q (Stone, IAEA, INDC(NDS)-0833, 2021). A site's number counts its element's sites in the structure's order."], "caution": "Some of these results are doubtful; see the notes after them.", "structure": {"cell": {"a": 6.303, "b": 9.264, "c": 3.881, "beta": 105.08}, "sites": [["Ni", "4g", 0, 0.2537, 0], ["Ni", "4i", 0.394, 0, 0.201], ["Ni", "8j", 0.1993, 0.1304, 0.5854], ["Al", "2a", 0, 0, 0], ["B", "4h", 0, 0.316, 0.5]], "relaxed_in": "r²SCAN", "starting_structure": "a calculated one from the Alexandria database"}, "values": {"sites": {"Ni1": {"Vzz_1e21_V_per_m2": -1.34, "asymmetry": 0.59, "isotope": "61Ni", "quadrupole_coupling_size_MHz": 5.23, "highest_NQR_line_MHz": 2.77}, "Ni2": {"Vzz_1e21_V_per_m2": -3.39, "asymmetry": 0.17, "isotope": "61Ni", "quadrupole_coupling_size_MHz": 13.3, "highest_NQR_line_MHz": 6.68}, "Ni3": {"Vzz_1e21_V_per_m2": -1.27, "asymmetry": 0.39, "isotope": "61Ni", "quadrupole_coupling_size_MHz": 4.98, "highest_NQR_line_MHz": 2.55}, "Al": {"Vzz_1e21_V_per_m2": 0.76, "asymmetry": 0.8, "Vzz_axis": "along c", "isotope": "27Al", "quadrupole_coupling_size_MHz": 2.69, "highest_NQR_line_MHz": 0.735}, "B": {"Vzz_1e21_V_per_m2": 0.37, "asymmetry": 0.61, "isotope": "11B", "quadrupole_coupling_size_MHz": 0.359, "highest_NQR_line_MHz": 0.19}}}, "ground_state": {"method": "r²SCAN", "program": "our DFT code", "energy_above_hull_meV_per_atom": 100, "magnetic_order": "none"}, "notes_on_the_results": {"notes": ["By Löwdin's projections, Al's p orbital along the axis of Vzz holds 0.89 electrons, and the two across it 0.87 each on average. These counts move charge from anions to cations, so they compare only between sites with like neighbours, and to about 0.03 electron. In our tests an imbalance of under 0.2 electron followed the gradient poorly.", "The gradient at Ni1, Ni2 and Ni3 is less sure than the known error says. In our repeats of gradients over 0.3 × 10²¹ V/m² that passed our other checks, our DFT code's and VASP's sizes differed by over a quarter at 17 of 48 sites of Ni and 12 of 44 of Ir, against 4% of all others.", "At Ni1, Ni2, Ni3 and B, a coarser mesh of k-points may change the gradient by up to a quarter, or by 0.04 × 10²¹ V/m² where it is small."]}, "run_times": {"this_property": ["Our DFT code, r²SCAN single point with electric field gradients, 2 runs (11 atoms): 22 s (1,792 k-points) and 32 s (896 k-points) on 16 vCPUs.", "Our DFT code, r²SCAN single point (11 atoms, 896 k-points): 42 s on 16 vCPUs (Intel Xeon).", "Together these used 26 vCPU-minutes."]}}